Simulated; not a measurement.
{"formula": "Pd5Bi2", "space_group": "Cccm", "property": "optical response and colour of a metal", "method": {"name": "r²SCAN", "program": "dft", "known_error": "In our tests on 21 metals, its reflectance near 633 nm missed the measured one by 4 percentage points in the median, but by 19 to 28 in copper, TiN and AuAl₂, and in an earlier test by 38 in VN."}, "notes": ["The spectrum is that of independent particles, without local fields or spin–orbit coupling. The free electrons' damping isn't calculated, but taken as 0.1 eV. The transitions between bands are smeared by 0.1 eV, and their lifetimes, which would smooth peaks and dips, are left out.", "A reflectance is a flat surface's at normal incidence, and the colour is that of its mirror reflection in daylight. They and ε are means over polarisations. The film is free-standing and has that mean ε, and the sunlight is AM1.5G. The sphere is far smaller than the wavelength, and a value for a range is a mean over photon energy.", "The lowest plasmon is taken as the first energy at which ε₁ rises through zero with an ε₂ under 2, or under 5 if that zero is sharp."], "values": {"unscreened_plasma_energy_of_free_electrons_eV": 3.64, "least_unscreened_plasma_energy_over_polarisations_eV": 3.15, "polarisation_of_plasmon_and_onset": "along a", "lowest_plasmon_eV": null, "interband_onset_eV": null, "reflectance_percent": {"450 nm": 58, "550 nm": 62, "633 nm": 63, "650 nm": 63}, "permittivity_at_633_nm": {"ε1": -7.0, "ε2": 26}, "interband_ε2": {"0.5 eV": 80, "0.75 eV": 54, "1 eV": 40, "1.25 eV": 37, "1.5 eV": 32, "2 eV": 25, "3 eV": 12, "5 eV": 6.5}, "plasmonic_quality_−ε1/ε2_at_633_nm": 0.27, "colour_CIELAB": {"L*": 83, "a*": -1, "b*": 4, "C*": 4}, "sunlight_absorbed_by_an_opaque_piece_percent": 36, "daylight_through_a_10_nm_film_percent": 20, "width_of_hyperbolic_range_eV": 0.0, "absorption_of_a_small_sphere_in_water_um2_per_um3": {"400 to 700 nm": 16, "700 to 1350 nm": 4.2}, "mean_interband_ε2_from_800_to_2500_nm": 46}, "structure": {"cell": {"a": 6.824, "b": 12.725, "c": 5.846}, "sites": [["Pd", "4a", 0, 0, 0.25], ["Pd", "8h", 0, 0.228, 0.25], ["Pd", "8l", 0.2113, 0.3803, 0], ["Bi", "8l", 0.2048, 0.6063, 0]], "relaxed_in": "r²SCAN", "starting_structure": "a calculated one from the Alexandria database"}, "ground_state": {"method": "r²SCAN", "program": "dft", "energy_above_hull_meV_per_atom": 27, "magnetic_order": "none"}, "notes_on_the_results": {"notes": ["The free electrons' plasma energy is 3.64 eV (4.2 along a, 3.2 along b and 3.5 along c). The plasmon is given for light polarised along a, where the crystal conducts best. That polarisation's ε₁ first rises through zero at 7.93 eV, but with an ε₂ of 3.4 that is too damped to count as a plasmon. With such a loss a zero counts only if its width is under a fifth of its energy, and this one's width is 7.51 eV. That polarisation has no plasmon up to 24 eV.", "For light polarised along a, the ε₂ of the transitions between bands is already over 1 at 0.3 eV, the lowest energy that is looked at, so no onset is given.", "At 633 nm, depending on the polarisation, it reflects 65% along a, 60% along b and 63% along c, a contrast of 4 points by the unrounded values.", "The absorption of a small sphere of it in water has no strong, clear peak between 0.5 and 5 eV, but rises to 79 μm² per μm³ by 5 eV. The sphere's plasmon needs ε₁ near −3.5 and a small ε₂.", "From 1.14 eV to 1.21 eV, ε₁ is negative for one polarisation and positive for another, and that is the widest of several such stretches. But to count as hyperbolic it has to be larger in size than ε₂ in both, and no such range is 0.05 eV wide. Within that stretch it comes nearest at 1.16 eV, where ε is −5.2 + 42i along a, −5.2 + 35i along b and 0.40 + 38i along c.", "The remaining notes are on the crystal's structure and ground state.", "The crystal lies 27 meV per atom above another structure of this formula, one from the Materials Project in space group C2/m."]}, "run_times": {"this_property": ["r²SCAN single point with independent-particle optics (14 atoms, 240 k-points, 120-point k-mesh for the optics, 248 bands, k·p interpolation between the k-points): 5.0 min on 4 vCPUs (Intel Xeon)."]}}